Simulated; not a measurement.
{"formula": "K6Co2O5", "space_group": "P4_2/mnm", "property": "surface energy and band edges", "of": {"face": "(1 1 0)", "terminations": ["K6Co2O6, with K at 1.66 Å beneath it as cut", "K, with CoO2 at 0.27 Å beneath it as cut"]}, "method": {"name": "r²SCAN+U (U = 2.3 eV on Co) on a slab", "program": "dft", "known_error": "Magnets with a gap are untested, and on ten faces of other crystals ionisation energies were on average 0.8 eV too low in r²SCAN and 0.4 eV off in HSE06, and up to 1.7 and 1.1 too low. No slab in those tests had a U."}, "notes": ["The slab was started in the crystal's magnetic order, and no other was tried at the face.", "The band edges are the crystal's own, and leave out the face's states in the gap, which either side may hold.", "The moments are sizes, for each element's outermost atoms, however deep those lie. Each is within a sphere whose radius is about 0.4 of its atom's shortest bond, so a change in that bond at the face changes the value by that alone.", "The cut breaks 15.4 K–O (2.58 to 3.04 Å) and 0.9 Co–O (1.92 Å) bonds per nm², for the two new faces together.", "The slab's two sides differ, so its energy and stress are their means, and any pair of numbers is in the order of the terminations.", "The slab is bare and stoichiometric. A learned potential (PET-OMat) chose its cut and starting positions, from which r²SCAN+U relaxed it, with its middle held. A reconstruction may have been missed.", "The remaining notes are on the crystal's structure and ground state.", "In our tests on oxides, the gap in r²SCAN with a U missed measured ones by 0.5 eV on average, and was about as often too wide as too narrow.", "r²SCAN+U can choose the wrong magnetic order, or give one to a crystal that really has none."], "caution": "Some of these results are doubtful; see the notes after them.", "values": {"mean_surface_energy_J_per_m2": 0.39, "ionisation_energy_eV": [2.49, 1.67], "electron_affinity_eV": [0.47, -0.34], "filled_surface_states_above_valence_top_eV": 0.24, "empty_surface_states_below_conduction_bottom_eV": 1.13, "mean_tensile_surface_stress_averaged_over_directions_N_per_m": 0.5, "outer_atoms_move_out_from_slab_middle_A": [{"K": {"least": -0.32, "greatest": 0.36}, "O": {"least": -0.39, "greatest": 0.02}, "Co": -0.19}, {"K": -0.59}], "moment_within_spheres_of_topmost_atoms_μB": [{"Co": {"least": 2.29, "greatest": 2.65}}, {"Co": 1.77}], "their_moment_within_spheres_in_the_crystal_μB": [{"Co": 2.34}, {"Co": 2.34}]}, "structure": {"cell": {"a": 6.545, "c": 11.919}, "sites": [["K", "4d", 0, 0.5, 0.25], ["K", "4e", 0, 0, 0.2182], ["K", "4f", 0.3204, 0.3204, 0], ["Co", "4g", 0.2076, 0.7924, 0], ["O", "2a", 0, 0, 0], ["O", "8j", 0.2094, 0.2094, 0.3617]], "relaxed_in": "r²SCAN+U (U = 2.3 eV on Co)", "starting_structure": "a measured one from the Crystallography Open Database", "slab": {"atoms": 130, "thickness_A": 23.1, "surface_cell": {"a": 9.26, "b": 11.92, "gamma": 90.0}}}, "ground_state": {"method": "r²SCAN+U", "program": "dft", "energy_above_hull_meV_per_atom": 0, "magnetic_order": "antiferromagnetic"}, "notes_on_the_results": {"notes": ["Those differ slightly, which adds to the error of any difference between the runs, and can by itself fail a check.", "The ionisation energy lies outside the usual range, so it may be wrong.", "Relaxing moves K atoms by up to 2.0 Å, so the values are of a face that has rearranged, and may no longer end as it was cut.", "The lowest of the face's empty states lies only 0.78 eV under the lower of the two vacuum levels. If it's on that side, it may reach well outside the face.", "A calculation of the band edges in HSE06 failed.", "In the slab's middle, the orbitals that have a U started from the crystal's own filling. Near its faces they went on from a thinner slab's, which had started from that too. The free atoms were slightly shaken. Some or all of the outer Co ions ended in another filling than the crystal's. The outer ions' other fillings weren't searched, and one may lie lower.", "Another cut of this face gives 0.36 J/m², as the mean of its two sides."]}, "run_times": {"this_property": ["The learned potential PET-OMat, first guess at the structure, which DFT may not use (26 atoms): 12 s on 4 vCPUs (Intel Xeon).", "The learned potential PET-OMat, screening and relaxations of candidate slabs, 4 runs: from 2.4 min (at most 96 atoms, 1 face) to 6.4 min (at most 200 atoms, 5 faces) on 16 vCPUs, summing to 19 min.", "r²SCAN+U single point, 18 runs (spin-polarised): from 29 s (26 atoms, 32 k-points) to 23 min (130 atoms, 9 k-points, cell with vacuum) on 16 vCPUs, summing to 90 min.", "r²SCAN+U relaxation in a fixed cell, 12 runs (spin-polarised): from 2.0 min (26 atoms, 32 k-points, 7 steps) to 28 min (130 atoms, 6 k-points, cell with vacuum, 7 steps) on 16 vCPUs, summing to 2.6 h.", "r²SCAN+U single point with band energies, 3 runs (130 atoms, bands at 14 k-points, spin-polarised, cell with vacuum): from 16 min (6 k-points) to 24 min (12 k-points) on 16 vCPUs (Intel Xeon), summing to 60 min.", "r²SCAN+U single point with band energies (26 atoms, 18 k-points, bands at 1 k-point, spin-polarised): 50 s on 4 vCPUs (Intel Xeon).", "HSE06 single point with band energies (26 atoms, 18 k-points, bands at 1 k-point, spin-polarised): 2.0 min on 16 vCPUs (Intel Xeon).", "HSE06 single point, with its SCF unconverged, 3 runs (78 atoms, 4 k-points, spin-polarised, cell with vacuum): 26 to 38 min each on 32 vCPUs (Intel Xeon), summing to 1.7 h.", "HSE06 single point, 2 runs (78 atoms, 4 k-points, spin-polarised, cell with vacuum): 6.0 to 6.8 h each on 32 vCPUs (Intel Xeon).", "r²SCAN+U single point, with its SCF unconverged (130 atoms, 9 k-points, spin-polarised, cell with vacuum): 3.2 h on 32 vCPUs (Intel Xeon).", "r²SCAN+U single point, 2 runs (130 atoms, spin-polarised, cell with vacuum): 40 min (6 k-points) and 8.2 h (9 k-points) on 32 vCPUs.", "r²SCAN+U single point, out of memory (130 atoms, 36 k-points, spin-polarised, cell with vacuum): 1.9 min on 32 vCPUs (Intel Xeon).", "HSE06 single point, unfinished (78 atoms, 4 k-points, spin-polarised, cell with vacuum): 5.0 h on 32 vCPUs (Intel Xeon).", "Together these used 1100 vCPU-hours.", "These runs were for 5 cuts of its faces together."]}}